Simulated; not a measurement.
{"formula": "SrPd8Cu4", "space_group": "I4/mmm", "property": "relaxed structure and formation energy", "method": {"name": "r²SCAN", "program": "dft", "known_error": "On alloys and other crystals with few anions or none in our tests, it missed measured formation enthalpies by 0.05 eV per atom and volumes by 1.5% on average. Its competing phases and elements may have used any of our builds. Put on one zero, their energies agreed within 0.13 meV per atom in nine of ten, but about one magnetic run in fifty ended in another state."}, "notes": ["A learned potential took the relaxation's first steps, and DFT finished it. No distortion of lower symmetry was looked for, except any that an order of spins or orbitals brings, so the crystal may be unstable against one.", "The hull is built from a list of measured and predicted phases of these elements, in the same method. Most of those were relaxed by a learned potential and then loosely by DFT, which in a few left the potential's cell as it was.", "In our tests the cohesive energies of 22 transition metals missed by 0.4 eV per atom on average, and a compound carries its elements' errors in proportion.", "The states at the Fermi level are averaged over about 0.1 eV.", "A label such as Pd1 counts that element's sites, in the structure's order.", "The formation energy is relative to fcc Sr (ferromagnetic in r²SCAN, unlike the real metal; the moments lower that metal by about 8 meV per Sr atom), fcc Pd (ferromagnetic in r²SCAN, unlike the real metal; the moments lower that metal by about 10 meV per Pd atom) and fcc Cu.", "Our list of phases has no other structure of this formula, so none was compared."], "values": {"formation_energy_eV_per_atom": -0.232, "energy_above_hull_meV_per_atom": 15, "cohesive_energy_eV_per_atom": 4.09, "band_gap_eV": 0.0, "states_at_fermi_level_per_eV_per_atom": 0.57, "unenhanced_sommerfeld_coefficient_mJ_per_K2_per_mol_of_atoms": 1.33, "density_g_per_cm3": 9.99, "volume_Å3_per_atom": 15.25, "magnetic_order": "none", "dimensions_of_bonding": 3, "is_polar": false, "nearest_neighbours_Å": {"Cu–Cu": 2.48, "Pd–Cu": 2.57, "Pd–Pd": 2.66, "Sr–Pd": 3.14}, "neighbours": {"Sr": "12 Pd (4 at 3.14 and 8 at 3.18 Å) and 8 Cu at 3.39 Å", "Pd1": "9 Pd at 2.66 to 3.11 Å, 4 Cu at 2.71 Å and 1 Sr at 3.14 Å", "Pd2": "4 Cu at 2.57 Å, 6 Pd (2 at 2.74 and 4 at 2.81 Å) and 2 Sr at 3.18 Å [distorted icosahedron]", "Cu": "2 Cu at 2.48 Å, 8 Pd (4 at 2.57 and 4 at 2.71 Å) and 2 Sr at 3.39 Å [icosahedron]"}, "lowest_mixture_of_other_formulas": [{"formula": "PdCu", "space_group": "Pm-3m", "share_of_atoms": 0.615, "formation_energy_eV_per_atom": -0.124, "structure_is_from": "the Materials Project"}, {"formula": "Sr5Pd19", "space_group": "P6_3/mmc", "share_of_atoms": 0.308, "formation_energy_eV_per_atom": -0.462, "structure_is_from": "OQMD"}, {"formula": "SrPd5", "space_group": "P6/mmm", "share_of_atoms": 0.077, "formation_energy_eV_per_atom": -0.382, "structure_is_from": "the Materials Project"}], "energy_above_that_mixture_meV_per_atom": 15}, "structure": {"cell": {"a": 8.937, "c": 4.966}, "sites": [["Sr", "2a", 0, 0, 0], ["Pd", "8i", 0.3513, 0, 0], ["Pd", "8j", 0.2777, 0.5, 0], ["Cu", "8f", 0.25, 0.25, 0.25]], "relaxed_in": "r²SCAN", "before_relaxation": {"source": "a calculated one from the Alexandria database", "space_group": "I4/mmm", "cell": {"a": 9.064, "c": 5.006}, "sites": [["Sr", "2a", 0, 0, 0], ["Pd", "8i", 0.352, 0, 0], ["Pd", "8j", 0.2783, 0.5, 0], ["Cu", "8f", 0.25, 0.25, 0.25]]}}, "notes_on_the_results": {"notes": ["The relaxed crystal is itself among the listed phases, one from Alexandria.", "No lower state came from starting with parallel spins."]}, "run_times": {"relaxation_and_ground_state": ["The learned potential PET-MAD, first guess at the structure, which DFT may not use (13 atoms): 12 s on 4 vCPUs (Intel Xeon).", "r²SCAN single point, 5 runs (13 atoms): from 11 s (160 k-points, light settings) to 25 s (500 k-points) on 4 vCPUs (AMD EPYC), summing to 84 s.", "r²SCAN relaxation (13 atoms, 180 k-points, 5 steps): 9 s on 16 vCPUs (AMD EPYC).", "r²SCAN single point with band energies (13 atoms, 256 k-points, bands at 140 k-points): 16 s on 16 vCPUs (AMD EPYC).", "Together these used 13 vCPU-minutes."]}}